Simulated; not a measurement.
{"formula": "YFeAl4", "space_group": "Pmma", "property": "altermagnetism and spin splitting", "method": {"name": "r²SCAN", "program": "dft", "known_error": "Its classing of a given order agreed with a second analysis for all 137 antiferromagnets in our tests, so it is as sure as the calculated order and structure."}, "notes": ["In the calculated order, spins are opposed in all of the Fe–Fe pairs at 4.00 Å and in none at 4.61 Å. The real crystal's pattern can be another.", "The remaining notes are on the crystal's structure and ground state.", "r²SCAN puts the magnetic metals Cr, Fe and Co too low in energy beside many of their compounds, so one that has been made can seem unstable, most of all where that element is among its competing phases.", "r²SCAN can give a metal moments that are too large, or that the real one lacks, and can choose the wrong order."], "values": {"is_altermagnet": false, "largest_spin_moment_within_a_sphere_μB": 1.35}, "structure": {"cell": {"a": 7.636, "b": 4.003, "c": 6.734}, "sites": [["Y", "2e", 0.25, 0, 0.3786], ["Fe", "2e", 0.25, 0, 0.8085], ["Al", "2a", 0, 0, 0], ["Al", "2f", 0.25, 0.5, 0.0404], ["Al", "4j", 0.0694, 0.5, 0.6943]], "relaxed_in": "r²SCAN", "starting_structure": "a calculated one from the Alexandria database"}, "ground_state": {"method": "r²SCAN", "program": "dft", "energy_above_hull_meV_per_atom": 42, "magnetic_order": "antiferromagnetic"}, "notes_on_the_results": {"notes": ["It isn't an altermagnet, since a translation takes one spin's atoms to the other's, which makes the two spins' bands the same at every k-point. None of the orders that were searched is one."]}}